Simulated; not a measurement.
{"formula": "KCaPuBr6", "space_group": "P-31c", "property": "band gap", "method": {"name": "HSE06, without phonons or spin–orbit coupling", "program": "dft", "known_error": "We have no test on such magnets, and in our tests on four magnetic dioxides of actinides HSE06 missed the measured gap by 0.3 eV on average."}, "notes": ["Whether the gap is direct is judged in the zone of the magnetic cell, which is twice as large as the crystal's primitive cell and folds its bands.", "Spin–orbit coupling, which is left out, splits a partly filled f shell, and may change this gap markedly.", "The remaining notes are on the crystal's structure and ground state.", "A partly filled 5f shell has several states in r²SCAN, and a calculation can end in one that is up to 0.1 eV per atom above the lowest, with another gap and another ranking of the magnetic orders.", "r²SCAN puts the filled 5f levels of plutonium too high and the empty ones too low, so the real gap may be much wider than r²SCAN's, as it was by 1.5 to 2 eV in our tests of three dioxides.", "r²SCAN+rVV10 can choose the wrong magnetic order, or give one to a crystal that really has none."], "caution": "The crystal's structure or ground state is in some doubt; see the notes after the results.", "values": {"band_gap_eV": 3.6, "gap_type": "indirect, but nearly direct", "least_direct_gap_eV": 3.62, "band_gap_with_spin_orbit_eV": null}, "structure": {"cell": {"a": 7.458, "c": 13.531}, "sites": [["K", "2b", 0, 0, 0], ["Ca", "2c", "1/3", "2/3", 0.25], ["Pu", "2d", "2/3", "1/3", 0.25], ["Br", "12i", 0.0005, 0.3653, 0.6298]], "relaxed_in": "r²SCAN+rVV10", "starting_structure": "a calculated one from the Alexandria database"}, "ground_state": {"method": "r²SCAN+rVV10", "program": "dft", "energy_above_hull_meV_per_atom": 31, "band_gap_eV": 1.11, "band_gap_with_spin_orbit_eV": 0.96, "magnetic_order": "antiferromagnetic"}, "notes_on_the_results": {"notes": ["HSE06 with spin–orbit coupling isn't set up here for magnets. The change that the coupling makes in r²SCAN+rVV10 would leave a gap of 3.45 eV, but what it does to this partly filled shell there needn't hold in HSE06.", "The remaining notes are on the crystal's structure and ground state.", "The ground state's moments on plutonium are the spins alone, without the orbital moments that spin–orbit coupling brings. The real moments on plutonium, and their order, may be quite different, or they may vanish.", "A distortion to a lower symmetry strains the crystal by up to 0.3% and shifts atoms by up to 0.02 Å, which is averaged out in the structure that is given.", "The ground state's band edges weren't searched for again with spin–orbit coupling, so its gap with that may be too wide."]}, "run_times": {"this_property": ["HSE06 single point with band energies, 2 runs (36 atoms, 6 k-points, bands at 6 k-points, spin-polarised): 2.1 to 2.2 h each on 32 vCPUs (Intel Xeon).", "PBEsol+U single point, 2 runs (36 atoms, 2 k-points, spin-polarised): 28 s to 3.0 min each on 4 vCPUs (Intel Xeon).", "PBEsol+U search for the lowest filling of the orbitals (36 atoms, 2 k-points, spin-polarised, light settings): 3.6 min on 4 vCPUs (Intel Xeon).", "Together these used 139 vCPU-hours."]}}